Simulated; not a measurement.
{"formula": "SrZn(SeO4)2", "space_group": "R-3", "property": "Seebeck coefficient against doping and temperature", "of": {"carriers": "holes"}, "method": {"name": "Boltzmann equation at a constant relaxation time, on r²SCAN's bands with spin–orbit coupling", "program": "The DFT code and BoltzTraP2 26.3.1", "known_error": "In our only tests with gaps over 1 eV in r²SCAN, on three oxides and TiCoSb, whose gaps reach 2.2 eV, it fell short of all 14 measured coefficients, typically by a third."}, "notes": ["BoltzTraP2 interpolated the bands from 234 k-points that symmetry leaves distinct, and misses further points near the edges by about 1 meV.", "Each mass is that of one parabolic band with as many holes and the same conductivity or Seebeck coefficient.", "The values without an axis are for grains of all orientations side by side.", "While one sign of carrier conducts, the coefficient depends on how the relaxation time changes with energy, and not on its length. The second set of values has scattering in proportion to the density of states, which in doped crystals missed measurements by more, nearly always falling short, and sometimes had the wrong sign.", "Doping only moves the Fermi level in the static crystal's bands, which is crude at 10²¹ per cm³. Phonon drag and polarons are left out, and whether the crystal can be so doped or so heated isn't calculated.", "The remaining notes are on the crystal's structure and ground state.", "The gap in r²SCAN is typically 20 to 30% too narrow, by our tests."], "caution": "Some of these results are doubtful; see the notes after them.", "structure": {"cell": {"a": 4.951, "c": 21.732}, "sites": [["Sr", "3a", 0, 0, 0], ["Zn", "3b", 0, 0, 0.5], ["Se", "6c", 0, 0, 0.2451], ["O", "6c", 0, 0, 0.321], ["O", "18f", 0.0002, 0.3202, 0.2242]], "relaxed_in": "r²SCAN", "starting_structure": "a calculated one from the Alexandria database"}, "values": {"net_doping_per_cm3": [1e+18, 1e+19, 1e+20, 1e+21], "seebeck_coefficient_microvolt_per_K": {"300 K": [818, 620, 421, 222], "600 K": [868, 670, 471, 273], "900 K": [894, 696, 498, 299]}, "seebeck_coefficient_with_scattering_by_density_of_states_microvolt_per_K": {"300 K": [818, 620, 422, 223], "600 K": [873, 675, 476, 278], "900 K": [898, 700, 501, 302]}, "seebeck_coefficient_by_axis_microvolt_per_K": {"a": {"300 K": [809, 610, 412, 210], "600 K": [852, 653, 455, 255], "900 K": [880, 681, 483, 284]}, "c": {"300 K": [870, 672, 474, 278], "600 K": [920, 722, 524, 324], "900 K": [929, 731, 533, 332]}}, "conductivity_over_relaxation_time_1e18_per_ohm_m_s": {"300 K": [0.0049, 0.048, 0.48, 4.6], "600 K": [0.0037, 0.037, 0.37, 3.6], "900 K": [0.0031, 0.031, 0.31, 3.0]}, "conductivity_over_relaxation_time_by_axis_1e18_per_ohm_m_s": {"a": {"300 K": [0.0062, 0.062, 0.61, 5.8], "600 K": [0.0042, 0.042, 0.42, 4.0], "900 K": [0.0033, 0.033, 0.32, 3.1]}, "c": {"300 K": [0.0022, 0.022, 0.22, 2.2], "600 K": [0.0027, 0.027, 0.27, 2.7], "900 K": [0.0027, 0.027, 0.27, 2.8]}}, "fermi_level_below_the_valence_band_top_eV": {"300 K": [-0.2, -0.14, -0.08, -0.02], "600 K": [-0.44, -0.32, -0.2, -0.08], "900 K": [-0.69, -0.51, -0.33, -0.15]}, "conductivity_mass_in_electron_masses": {"300 K": [5.8, 5.8, 5.8, 6.1], "600 K": [7.6, 7.6, 7.6, 7.8], "900 K": [9.1, 9.1, 9.2, 9.4]}, "seebeck_mass_in_electron_masses": {"300 K": [12, 12, 12, 12], "600 K": [9.1, 9.1, 9.1, 8.8], "900 K": [7.4, 7.4, 7.4, 7.2]}, "highest_power_factor_over_relaxation_time_1e10_W_per_m_K2_s": {"300 K": 23, "600 K": 27, "900 K": 27}, "doping_at_that_power_factor_per_cm3": {"300 K": 1e+21, "600 K": 1e+21, "900 K": 1e+21}, "seebeck_coefficient_at_that_power_factor_microvolt_per_K": {"300 K": 222, "600 K": 273, "900 K": 299}, "gap_of_these_bands_eV": 3.97}, "ground_state": {"method": "r²SCAN", "program": "dft", "energy_above_hull_meV_per_atom": 51, "magnetic_order": "none"}, "notes_on_the_results": {"notes": ["The holes are so heavy that they may hop rather than move in bands, which the calculation assumes.", "The bands have a gap of 3.97 eV, against a gap of 3.97 eV without spin–orbit coupling.", "Within 0.3 eV of their top, the valence bands have maxima at the zone-boundary point k = (0.5, 0, 0.5) (one valley), at the zone-boundary point k = (0, 0, 1.5) (one valley, shared by 2 bands, 0.01 eV lower), at a point near k = (0.37, 0.26, 0.04) (2 valleys, 0.07 eV lower) and at a point near k = (0.57, −0.3, 1.33) (6 valleys, 0.23 eV lower). Here k is in the reciprocal axes of the conventional cell. Valleys with a barrier of under 15 meV between them count as one.", "The highest power factor is sought among the dopings of 10¹⁷ to 10²¹ per cm³ that give the coefficient the carriers' own sign, and leave the Fermi level within 0.5 eV of the gap. At 300, 600 and 900 K it is still rising at one of those limits."]}, "run_times": {"this_property": ["r²SCAN+SOC single point with band energies, 3 runs (12 atoms, 81 k-points): from 10 s (bands at 28 k-points) to 32 s (bands at 200 k-points) on 16 vCPUs (Intel Xeon), summing to 57 s.", "BoltzTraP2, band interpolation and Boltzmann transport (12 atoms, 11 bands, 234 irreducible k-points): 11 s on 4 vCPUs (Intel Xeon).", "BoltzTraP2, band interpolation and search for valleys (12 atoms, 11 bands, 234 irreducible k-points): 4 s on 4 vCPUs (Intel Xeon).", "Together these used 16 vCPU-minutes."]}}